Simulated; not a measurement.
{"formula": "SbAsS3", "space_group": "Pnma", "property": "effective masses", "method": {"name": "r²SCAN+rVV10 without spin–orbit coupling or phonons, as the bare bands' conductivity masses, averaged over each edge's carriers at 300 K", "program": "The DFT code and BoltzTraP2 26.3.1", "known_error": "In our tests against HSE06 with spin–orbit coupling, r²SCAN's mean masses were 8% off for the electrons of 12 semiconductors and 13% off for the holes of nine, which were mostly too light."}, "notes": ["A carrier's mass is the harmonic mean over directions.", "The distance to the next band is the least at one k-point, among the states within 0.1 eV of the edge.", "Spin–orbit coupling on its heavy atoms can change the masses markedly.", "Coordinates of k are in the reciprocal axes of the conventional cell.", "The remaining notes are on the crystal's structure and ground state.", "The gap in r²SCAN+rVV10 is typically 20 to 30% too narrow, by our tests."], "values": {"electron_mass_mₑ": 0.4, "electron_masses_by_direction_mₑ": {"along b": 0.23, "along c": 0.62, "along a": 0.65}, "electron_density_of_states_mass_mₑ": 0.47, "effective_density_of_conduction_states_at_300_K_per_cm3": 8.1e+18, "conduction_bottom_at": "Γ", "distance_to_the_next_conduction_band_eV": 0.02, "hole_mass_mₑ": 1.0, "hole_masses_by_direction_mₑ": {"along b": 0.76, "along a": 1.2, "along c": 1.2}, "hole_density_of_states_mass_mₑ": 2.4, "effective_density_of_valence_states_at_300_K_per_cm3": 9.2e+19, "valence_top_at": "near k = (0.04, 0.1, 0.5)", "distance_to_the_next_valence_band_eV": 0.0}, "structure": {"cell": {"a": 11.289, "b": 3.71, "c": 11.301}, "sites": [["Sb", "4c", 0.175, 0.25, 0.025], ["As", "4c", 0.0451, 0.25, 0.6256], ["S", "4c", 0.1185, 0.25, 0.4399], ["S", "4c", 0.3207, 0.25, 0.196], ["S", "4c", 0.4353, 0.25, 0.6268]], "relaxed_in": "r²SCAN+rVV10", "starting_structure": "a calculated one from the Alexandria database"}, "ground_state": {"method": "r²SCAN+rVV10", "program": "dft", "energy_above_hull_meV_per_atom": 36, "magnetic_order": "none"}, "notes_on_the_results": {"notes": ["Two bands meet at the valence top."]}, "run_times": {"this_property": ["r²SCAN+rVV10 single point with band energies, 6 runs (20 atoms, 24 k-points): from 10 s (bands at 28 k-points) to 32 s (bands at 320 k-points) on 16 vCPUs (AMD EPYC), summing to 2.3 min.", "r²SCAN+rVV10 single point with band energies (20 atoms, 24 k-points, bands at 1 k-point): 10 s on 4 vCPUs (AMD EPYC).", "BoltzTraP2, band interpolation and Boltzmann transport (20 atoms, 8 bands, 654 irreducible k-points): 12 s on 4 vCPUs (AMD EPYC).", "Together these used 39 vCPU-minutes."]}}